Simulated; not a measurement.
{"formula": "TbHo3S6", "space_group": "P2_1/m", "property": "point defect", "of": {"defect": "Mg on Ho's site", "site": ["Ho", "2e", 0.1611, 0.25, 0.5843]}, "method": {"name": "HSE06 supercell at one k-point, with the atoms held where r²SCAN left them after a search in PBEsol, and corrected for its size", "program": "VASP 6.6.1, with our DFT code for the band gap and the permittivities, and pydefect 0.10.1 for the correction"}, "notes": ["Charges from +1 to −1 were calculated, in a supercell of 60 atoms whose images lie 11.0 Å apart. There, at one mean-value k-point, away from Γ, VASP relaxed twelve defect structures with PBEsol, and then, with r²SCAN, the best at each charge that the defect held. A relaxation stops, often at its first step in the second functional, once it is predicted to gain under 4 meV more in the first or 8 meV in the second, and that gain is counted. One that runs out of steps may have up to 50 meV left. The size correction (after Kumagai and Oba) uses a static permittivity of 14.6 to 17.7 by axis. Of three sites it is on the one that is lowest at a charge of −1, by 0.07 and 0.46 eV in PBEsol. Its other charges were started only there, and on another site its levels may differ.", "VASP then ran HSE06 on three of the defect's structures and on the perfect cell, with the atoms held. Those are the states that were stable in r²SCAN or might become so, and the hybrid hasn't tested any other charge. The valence-band top is the perfect cell's highest level, moved by r²SCAN's step from its k-point to the true top, and the gap of 1.9 eV is HSE06's by our DFT code. The 4f electrons of Tb and Ho are held in the core, so any band edge, level or trapping that they would bring is left out.", "This Mg has no valence electron left to give once the defect's charge is −1, so at +1 the further holes are on the host's atoms. Only the nearest neighbours are listed, so longer bonds may be left out.", "The remaining notes are on the crystal's structure and ground state.", "Tb and Ho are calculated as trivalent, with their 4f electrons held in the core, so those moments and levels are left out. Their PAW files are pslibrary's, regenerated with an added f projector that was set by agreement with VASP.", "The gap in r²SCAN is typically 20 to 30% too narrow, by our tests."], "structure": {"cell": {"a": 10.966, "b": 3.925, "c": 11.233, "beta": 108.77}, "sites": [["Tb", "2e", 0.0452, 0.25, 0.1913], ["Ho", "2e", 0.1611, 0.25, 0.5843], ["Ho", "2e", 0.4343, 0.25, 0.3317], ["Ho", "2e", 0.682, 0.25, 0.0032], ["S", "2e", 0.1122, 0.25, 0.9626], ["S", "2e", 0.3973, 0.25, 0.5623], ["S", "2e", 0.4774, 0.25, 0.1127], ["S", "2e", 0.7433, 0.25, 0.7757], ["S", "2e", 0.8077, 0.25, 0.2509], ["S", "2e", 0.9184, 0.25, 0.5975]], "relaxed_in": "r²SCAN", "starting_structure": "a calculated one from the Alexandria database"}, "values": {"host_band_gap_eV": 1.9, "stable_charges": [1, -1], "transition_levels": [{"charges": "+1/-1", "above_valence_band_eV": 0.31, "below_conduction_band_eV": 1.58}]}, "ground_state": {"method": "r²SCAN", "program": "our DFT code", "energy_above_hull_meV_per_atom": 3, "magnetic_order_without_4f_moments": "none"}, "notes_on_the_results": {"notes": ["As the Fermi level rises through the gap, the defect's charge goes from +1 to −1. (+1/−1) lies 0.31 eV above the valence-band top and 1.58 eV below the conduction-band bottom. It takes more than one electron at once (negative U), and there the charge 0 lies 0.28 eV higher by a hydrogen-like estimate.", "Counting from the valence-band top, the study from r²SCAN's energies, in the same gap, has (+1/−1) at 0.22 eV.", "At a charge of −1, it has 6 S at 2.54 to 2.88 Å, where Ho had 6 S at 2.64 to 2.76 Å. At a charge of +1, it has 5 S at 2.41 to 2.73 Å, where Ho had 6 S at 2.64 to 2.76 Å (of which 1 S is now 2.98 Å away), and lies 0.4 Å off the site, and one S atom has moved 0.9 Å off its site, and two S have formed a bond of 2.14 Å."], "on_the_method": {"known_error": "Only two deep acceptors' levels were checked, which were 0.06 and 0.13 eV deeper than measured."}}, "run_times": {"this_property": ["Our DFT code, r²SCAN single point (20 atoms, 24 k-points): 16 s on 4 vCPUs (Intel Xeon).", "Our DFT code, HSE06 single point (20 atoms, 48 k-points): 2.0 min on 32 vCPUs (Intel Xeon).", "Our DFT code, r²SCAN single point with band energies (20 atoms, 48 k-points, bands at 4 k-points): 31 s on 4 vCPUs (Intel Xeon).", "Our DFT code, r²SCAN DFPT Γ-point phonons, permittivity and Born charges with their ground state (20 atoms, 48 k-points, 336-point k-mesh for the field's response in a reduced basis): 26 min on 16 vCPUs (Intel Xeon).", "pydefect, finite-size charge corrections, 21 runs: 2 to 3 s each on 4 vCPUs, summing to 45 s.", "Its runs, timed or not, include those on the perfect crystal, and the semilocal search for the defect's structures."]}}